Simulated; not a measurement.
{"formula": "ZrPdIn", "space_group": "P6_3/mmc", "property": "Bader charges", "method": {"name": "r²SCAN, with Bader's analysis of the density", "program": "our DFT code", "known_error": "In our tests on over 100 crystals, our DFT code's and VASP's mean charges of an element differed by 0.01 e in the median, and by about 0.3 e at most, in perchlorates, where our DFT code's match a calculation with all the electrons."}, "notes": ["A Bader charge is not an oxidation state: in a salt it's usually smaller, and in an alloy it also counts how the atoms share the space.", "Our own script averages the atoms' charges, and gives any maximum of the density on a bond between two like atoms of a non-metal or metalloid to those atoms.", "Electrons between the atoms, as in an electride, count as an atom's unless the density has a maximum there."], "caution": "The crystal's structure or ground state is in some doubt; see the notes after the results.", "values": {"mean_charges_e": {"Zr": 1.23, "Pd": -1.13, "In": -0.09}, "mean_basin_volumes_Å3": {"Zr": 15.8, "Pd": 21.5, "In": 19.7}}, "structure": {"cell": {"a": 4.752, "c": 5.821}, "sites": [["Zr", "2a", 0, 0, 0], ["Pd", "2c", "1/3", "2/3", 0.25], ["In", "2d", "1/3", "2/3", 0.75]], "relaxed_in": "r²SCAN", "starting_structure": "a calculated one from the Alexandria database"}, "ground_state": {"method": "r²SCAN", "program": "our DFT code", "energy_above_hull_meV_per_atom": 34, "magnetic_order": "none"}, "notes_on_the_results": {"notes": ["The remaining notes are on the crystal's structure and ground state.", "The crystal lies 34 meV per atom above another structure of this formula, one from our own calculations in space group P-62c."]}, "run_times": {"this_property": ["Our DFT code, r²SCAN single point with Bader charges (6 atoms, 1,089 k-points): 11 s on 4 vCPUs (AMD EPYC)."]}}